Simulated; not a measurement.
{"formula": "Rb2Cu2PaTe4", "space_group": "C2/m", "property": "band gap", "method": {"name": "HSE06, without phonons or spin–orbit coupling", "program": "dft", "known_error": "We have no test on such magnets, and in our tests on four magnetic dioxides of actinides HSE06 missed the measured gap by 0.3 eV on average."}, "notes": ["Whether the gap is direct is judged in the zone of the magnetic cell, which is twice as large as the crystal's primitive cell and folds its bands.", "Spin–orbit coupling, which is left out, splits a partly filled f shell, and may change this gap markedly.", "The remaining notes are on the crystal's structure and ground state.", "Few compounds of Pa have been made, so a missing competing phase is likelier than usual.", "A partly filled 5f shell has several states in r²SCAN, and a calculation can end in one that is up to 0.1 eV per atom above the lowest, with another gap and another ranking of the magnetic orders.", "r²SCAN+rVV10 can choose the wrong magnetic order, or give one to a crystal that really has none."], "caution": "The crystal's structure or ground state is in some doubt; see the notes after the results.", "values": {"band_gap_eV": 1.11, "gap_type": "direct", "least_direct_gap_eV": 1.11, "band_gap_with_spin_orbit_eV": null}, "structure": {"cell": {"a": 15.967, "b": 4.391, "c": 8.546, "beta": 109.02}, "sites": [["Rb", "4i", 0.1376, 0, 0.5612], ["Cu", "4i", 0.3221, 0, 0.0111], ["Pa", "2a", 0, 0, 0], ["Te", "4i", 0.2014, 0, 0.1717], ["Te", "4i", 0.4788, 0, 0.2398]], "relaxed_in": "r²SCAN+rVV10", "starting_structure": "a calculated one from the Alexandria database"}, "ground_state": {"method": "r²SCAN+rVV10", "program": "dft", "energy_above_hull_meV_per_atom": 0, "band_gap_eV": 0.56, "band_gap_with_spin_orbit_eV": 0.4, "magnetic_order": "antiferromagnetic"}, "notes_on_the_results": {"notes": ["HSE06 with spin–orbit coupling isn't set up here for magnets. The change that the coupling makes in r²SCAN+rVV10 would leave a gap of 0.94 eV, but what it does to this partly filled shell there needn't hold in HSE06.", "The remaining notes are on the crystal's structure and ground state.", "The ground state's moments on protactinium are the spins alone, without the orbital moments that spin–orbit coupling brings. The real moments on protactinium, and their order, may be quite different, or they may vanish.", "The pattern of the opposed spins is in doubt, since the order that was lowest in rougher runs seems to lack a change of structure by which the ground state gained.", "Against the structure on which the magnetic orders were first compared, the lowest one's relaxation strains the crystal by up to 2.1% and shifts atoms by up to 0.05 Å.", "The ground state's band edges weren't searched for again with spin–orbit coupling, so its gap with that may be too wide."]}, "run_times": {"this_property": ["HSE06 single point with band energies, with its SCF unconverged, 2 runs (18 atoms, 18 k-points, bands at 6 k-points, spin-polarised): 3.4 to 3.6 min each on 32 vCPUs.", "PBEsol+U single point, 2 runs (18 atoms, 8 k-points, spin-polarised): 29 s to 11 min each on 4 vCPUs (Intel Xeon).", "PBEsol+U search for the lowest filling of the orbitals (18 atoms, 8 k-points, spin-polarised, light settings): 6.3 min on 4 vCPUs (Intel Xeon).", "HSE06 single point with band energies (18 atoms, 18 k-points, bands at 6 k-points, spin-polarised): 13 min on 32 vCPUs (Intel Xeon).", "Together these used 12 vCPU-hours."]}}